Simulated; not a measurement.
{"formula": "BaSr3Zn4", "space_group": "P4/mmm", "property": "electric field gradients and quadrupole couplings", "method": {"name": "r²SCAN", "program": "dft", "known_error": "In our tests on 74 crystals, 83 quadrupole couplings of various elements lay typically 10% from the measured ones, and within 25% four times in five, though small ones can be far off."}, "notes": ["The gradients are for atoms at rest. Vzz is the tensor's principal value of largest size. A coupling is the size of eQVzz/h, for the isotope's tabulated quadrupole moment Q (Stone, IAEA, INDC(NDS)-0833, 2021). A site's number counts its element's sites in the structure's order."], "caution": "Some of these results are doubtful; see the notes after them.", "values": {"sites": {"Ba": {"Vzz_1e21_V_per_m2": 1.15, "asymmetry": 0.0, "isotope": "137Ba", "quadrupole_coupling_size_MHz": 6.55, "highest_NQR_line_MHz": 3.27}, "Sr1": {"Vzz_1e21_V_per_m2": 1.77, "asymmetry": 0.0, "isotope": "87Sr", "quadrupole_coupling_size_MHz": 13.1, "highest_NQR_line_MHz": 2.18}, "Sr2": {"Vzz_1e21_V_per_m2": -1.55, "asymmetry": 0.0, "isotope": "87Sr", "quadrupole_coupling_size_MHz": 11.5, "highest_NQR_line_MHz": 1.91}, "Sr3": {"Vzz_1e21_V_per_m2": -0.25, "asymmetry": 0.0, "isotope": "87Sr", "quadrupole_coupling_size_MHz": 1.83, "highest_NQR_line_MHz": 0.305}, "Zn": {"Vzz_1e21_V_per_m2": -0.85, "asymmetry": 0.91, "Vzz_axis": "at right angles to c", "isotope": "67Zn", "quadrupole_coupling_size_MHz": 2.51, "highest_NQR_line_MHz": 0.673}}}, "structure": {"cell": {"a": 5.581, "c": 7.827}, "sites": [["Ba", "1a", 0, 0, 0], ["Sr", "1b", 0, 0, 0.5], ["Sr", "1c", 0.5, 0.5, 0], ["Sr", "1d", 0.5, 0.5, 0.5], ["Zn", "4i", 0, 0.5, 0.2594]], "relaxed_in": "r²SCAN", "starting_structure": "a calculated one from the Alexandria database"}, "ground_state": {"method": "r²SCAN", "program": "dft", "energy_above_hull_meV_per_atom": 43, "magnetic_order": "none"}, "notes_on_the_results": {"notes": ["At Zn, a coarser mesh of k-points changes the gradient by 5%.", "At Ba, Sr1, Sr2 and Sr3, a coarser mesh of k-points may change the gradient by up to a quarter, or by 0.04 × 10²¹ V/m² where it is small.", "Where the asymmetry is near 1, Vzz's sign and axis say little."]}, "run_times": {"this_property": ["r²SCAN single point with electric field gradients (8 atoms, 1,694 k-points): 14 s on 16 vCPUs (AMD EPYC).", "r²SCAN single point with electric field gradients (8 atoms, 768 k-points): 23 s on 4 vCPUs (AMD EPYC).", "Together these used 5.3 vCPU-minutes."]}}